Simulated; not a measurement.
{"formula": "AgRu(SO4)2", "space_group": "C2/m", "property": "orbital make-up of the electronic states", "method": {"name": "r²SCAN, with Löwdin's projections of the states", "program": "our DFT code", "known_error": "In our tests on 61 crystals, our DFT code and VASP agreed within 0.05 eV on a centre and 1 point on a share nine times in ten, but another choice of orbitals often changes a share by 10 to 60% of itself, and typically moves a centre by 0.1 eV, or by 0.3 for an early metal's d and 0.7 for a metal's p."}, "notes": ["Our DFT code projects the states on free atoms' orbitals, made orthogonal by Löwdin's method, and our own script averages over energy, so counts and shares are approximate.", "A shell's centre is the mean energy of the middle 80% of its filled states, over all its element's atoms, and its marks are the means around their 10% and 90% points. Its count includes its share of the bonds, so a formally empty shell has one too.", "What a shell has below the lowest energy that is counted, as in the 2s bands of N, O and F, is left out, so its count can be short.", "Energies are from the valence-band top, and states are counted down to −12 eV. A shell may have gaps between its marks, so its centre is a mean and needn't be a level. Weight in a distant band can pull a mark far out, and the centre too.", "The shares of the highest filled and the lowest empty state are means over any states that are degenerate with them. Those within 0.3 eV can differ, since a flatter band nearby can outweigh that state.", "The rest of the states lies in shells that aren't named, such as most elements' outer s, or in no orbital, as between the atoms. Most metals' empty p shells aren't projected on, so their neighbours' counts and shares take in part of that weight.", "The remaining notes are on the crystal's structure and ground state.", "r²SCAN can choose the wrong magnetic order, or give one to a crystal that really has none."], "caution": "The crystal's structure or ground state is in some doubt; see the notes after the results.", "values": {"filled_shells": {"Ag 4d": {"electrons_per_atom": 9.9, "centre_eV": -1.7, "lower_mark_eV": -3.1, "upper_mark_eV": -1.1}, "Ru 4d": {"electrons_per_atom": 6.3, "centre_eV": -2.29, "lower_mark_eV": -7.9, "upper_mark_eV": -0.2}, "S 3p": {"electrons_per_atom": 1.2, "centre_eV": -8.26, "lower_mark_eV": -9.4, "upper_mark_eV": -4.6}, "O 2p": {"electrons_per_atom": 4.8, "centre_eV": -5.16, "lower_mark_eV": -9.2, "upper_mark_eV": -2.4}}, "shares_within_0.3_eV_of_the_valence_band_top_percent": {"Ru 4d": 72, "O 2p": 25, "S 3p": 1, "Ag 4d": 1, "the rest": 2}, "shares_within_0.3_eV_of_the_conduction_band_bottom_percent": {"Ru 4d": 78, "O 2p": 18, "S 3p": 1, "Ag 4d": 1, "the rest": 2}, "shares_of_the_highest_filled_state_percent": {"Ru 4d": 67, "O 2p": 30, "Ag 4d": 2, "the rest": 2}, "shares_of_the_lowest_empty_state_percent": {"Ru 4d": 79, "O 2p": 18, "S 3p": 1, "the rest": 2}}, "structure": {"cell": {"a": 8.05, "b": 5.175, "c": 7.312, "beta": 89.38}, "sites": [["Ag", "2a", 0, 0, 0], ["Ru", "2c", 0, 0, 0.5], ["S", "4i", 0.3619, 0, 0.2859], ["O", "4i", 0.252, 0, 0.4476], ["O", "4i", 0.2829, 0, 0.1099], ["O", "8j", 0.0248, 0.2666, 0.7026]], "relaxed_in": "r²SCAN", "starting_structure": "a calculated one, made by putting other elements into a structure from the Materials Project or the Crystallography Open Database and relaxing it with the learned potential PET-OMat"}, "ground_state": {"method": "r²SCAN", "program": "our DFT code", "energy_above_hull_meV_per_atom": 0, "magnetic_order": "antiferromagnetic"}, "notes_on_the_results": {"notes": ["The remaining notes are on the crystal's structure and ground state.", "Without a U, the gap in r²SCAN of a compound with moments on an open d shell can be several times too narrow.", "The ground state leaves out spin–orbit coupling, which is strong on Ru, and can change or remove the moments, and with them the order and any gap."]}, "run_times": {"this_property": ["Our DFT code, r²SCAN single point with density of states (24 atoms, 96 k-points, 672-point k-mesh for the density of states, spin-polarised): 94 s on 16 vCPUs (AMD EPYC)."]}}